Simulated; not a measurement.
{"title": "On bare bixbyite Y₂O₃(111), one Y atom takes 3 Cl and then 2 PMe₃", "sort": "ligand addition", "process": "A model of a step in thermal atomic layer etching. Materials and reagents are varied systematically, so this pair needn't be a known or workable etch.", "surface": "bare bixbyite Y₂O₃(111). The reacting atom is one of the top Y atoms, chosen for its low coordination. It starts with 5 O as neighbours.", "notation": "Each energy is that of its equation's right side less the left, so it's negative where energy is released. What isn't in square brackets is a gas. PMe₃ is trimethylphosphine.", "series": [{"series": "On oxides, a metal atom takes 3 Cl and then 2 PMe₃", "what_changes": "the surface", "here": "bare bixbyite Y₂O₃(111)"}, {"series": "On the (111) face of a bixbyite oxide, a metal atom takes 3 Cl and then 2 PMe₃", "what_changes": "the compound", "here": "Y₂O₃"}, {"series": "On bare bixbyite Y₂O₃(111), one Y atom takes 3 Cl and then 2 of a neutral base", "what_changes": "the ligand", "here": "PMe₃"}, {"series": "On bare bixbyite Y₂O₃(111), one Y atom takes 3 Cl and then one PMe₃ after another", "what_changes": "their number", "here": 2}], "method": {"slab": "The slab was cut from the bulk crystal, with 3 trilayers, of which the lowest is held. Its back is bare and relaxed. For this record DFT relaxed all but the 40 held atoms of the slab's 120 (Y₄₈O₇₂), in a periodic cell of 14.97 by 14.97 Å at 120° (1.94 nm²) that is 27.5 Å high.", "dft": "Plane-wave PAW DFT in our DFT code, with a cutoff of 570 eV (around which the plane waves fade out), the Γ point alone, Gaussian smearing of 0.02 eV and a dipole correction. Each gas is one molecule in a box, at the same cutoff. Structures were converged on r²SCAN+rVV10's own forces, to 0.03 eV/Å unless a doubt says otherwise, by our optimiser, in which a learned potential only chooses the next point. Each energy is then a single point with a search for lower electronic states, magnetic ones included. The values in HSE06-D3(BJ), rev-vdW-DF2, RPBE and ωB97M-V are such single points on r²SCAN+rVV10's structures, and not those methods' own minima or saddles. RPBE has no dispersion term, so can put a state that dispersion binds, as it does a large adsorbed molecule, far too high.", "search": "Each changed surface was searched with the potential PET-MAD-S 1.6, learned from r²SCAN without spin, with D3(BJ) added, in 480 to 912 relaxations from random starts, short hot dynamics, ligands placed anew, hops of anions and hops of protons. Only forms in which every ligand is whole and bonded to the reacting atom, and no other metal atom has moved by over 1.6 Å, were counted. Those counts include a deeper search, from new starts and with more moves of anions, for the surface with 3 Cl and 1 PMe₃ on its Y atom and 3 H on its O atoms, the surface with 3 Cl and 2 PMe₃ on its Y atom and 3 H on its O atoms and the surface without its Y atom and with 3 H in its place. Some of its starts had the Cl and OH where other ligands' searches had put them. The vacancy was also searched without the limit on moves, which gained 0.1 eV at most. Molecules' shapes and spins were searched with the learned potential OrbMol-v2. DFT relaxed the lowest one or few of each, and its own lowest is given. A lower form may exist.", "crystal": "The bulk crystal is Y₂O₃ in the space group Ia-3, relaxed in r²SCAN+rVV10, with a 3×3×3 mesh of k-points."}, "known_errors": ["This sort of step hasn't been checked against measurements on surfaces.", "A search with twice the effort and another seed led DFT to a form of one of the changed surfaces over 0.1 eV lower in 11 of 46 repeated cases (by up to 1.33 eV). Those repeats were made without any deeper search. On halides, slabs with 1.5 to 2.1 times the atoms changed 12 cases' energies by 0.076 eV on average (2.1% of their mean size), and by at most 0.22. VASP, on the same structures and where it found the same total moments, changed 26 cases' energies by 0.035 eV on average (1.3% of their mean size), and by at most 0.18. A finer k-mesh changed 24 cases' energies by 0.007 eV on average (0.2% of their mean size), and by at most 0.08.", "With two or more ligands on the atom, one search alone can miss a far lower form. ", "Molecules and crystals passed our check of the changes between like cases, against measured or tabulated enthalpies, which include the vibrations that these energies lack. r²SCAN+rVV10's mean errors, with their shares of the enthalpies' mean size, were 0.17 eV (5%) for 19 sublimations of halides, 0.10 eV (9%) for 13 gaseous dimers and adducts, 0.31 eV (33%) for 9 gas reactions that each exchange two to four F for Cl (half of it from InF₃ alone) and 0.33 eV (35%) for 4 reactions that form gaseous acetylacetonates. In the first two groups its values mostly lie above the enthalpies. On r²SCAN+rVV10's structures the four shares were 4, 8, 50 and 52% in HSE06-D3(BJ); 11, 10, 39 and 46% in rev-vdW-DF2; 43, 42, 41 and 53% in RPBE; 4, 5, 35 and 24% in ωB97M-V.", "Energies are electronic ones, extrapolated to no smearing, with no zero-point, thermal or entropy terms and no spin–orbit coupling. They hold for this slab and coverage, and the slab's size wasn't varied for this case.", "These are differences between minima. No barrier was calculated, nor any decomposition of the ligands, and each gas is the one written molecule, though some would condense or form larger ones."], "values": [{"quantity": "energy to take up the last ligand", "definition": "[the surface with 3 Cl and 1 PMe₃ on its Y atom and 3 H on its O atoms] + PMe₃ → [the surface with 3 Cl and 2 PMe₃ on its Y atom and 3 H on its O atoms]", "eV": {"r²SCAN+rVV10": -0.63, "HSE06-D3(BJ)": -0.75, "rev-vdW-DF2": -0.51, "RPBE": 0.52, "ωB97M-V": -0.7}, "agreement": "The 4 methods with dispersion agree on the sign, and span 0.24 eV, or 38% of r²SCAN+rVV10's value. RPBE, without dispersion, has the opposite sign to r²SCAN+rVV10."}, {"quantity": "energy for the atom to leave with its ligands", "definition": "[the surface with 3 Cl and 2 PMe₃ on its Y atom and 3 H on its O atoms] → [the surface without its Y atom and with 3 H in its place] + YCl₃(PMe₃)₂", "eV": {"r²SCAN+rVV10": 6.16, "HSE06-D3(BJ)": 6.43, "rev-vdW-DF2": 5.47, "RPBE": 2.47, "ωB97M-V": 6.7}, "agreement": "The 4 methods with dispersion agree on the sign, and span 1.23 eV, or 20% of r²SCAN+rVV10's value. RPBE, without dispersion, has the same sign as r²SCAN+rVV10."}, {"quantity": "energy of the whole removal from this site", "definition": "[the starting surface] + 3 HCl + 2 PMe₃ → [the surface without its Y atom and with 3 H in its place] + YCl₃(PMe₃)₂", "eV": {"r²SCAN+rVV10": -2.81, "HSE06-D3(BJ)": -2.88, "rev-vdW-DF2": -2.5, "RPBE": -2.47, "ωB97M-V": -2.6}, "agreement": "The 4 methods with dispersion agree on the sign, and span 0.38 eV, or 14% of r²SCAN+rVV10's value. RPBE, without dispersion, has the same sign as r²SCAN+rVV10."}, {"quantity": "energy of the whole removal from the bulk crystal", "definition": "[one Y atom's share of the bulk crystal] + 3 HCl + 2 PMe₃ → YCl₃(PMe₃)₂ + 1.5 H₂O", "eV": {"r²SCAN+rVV10": -1.4, "HSE06-D3(BJ)": -1.48, "rev-vdW-DF2": -1.26, "RPBE": -1.59, "ωB97M-V": -1.23}, "agreement": "The 4 methods with dispersion agree on the sign, and span 0.25 eV, or 18% of r²SCAN+rVV10's value. RPBE, without dispersion, has the same sign as r²SCAN+rVV10."}], "notes": ["In the search for the surface with 3 Cl and 1 PMe₃ on its Y atom and 3 H on its O atoms, the learned potential met a form 1.13 eV below its own lowest, in which a ligand was no longer bonded to the reacting atom, and which DFT didn't calculate (DFT met a form 0.16 eV lower in which a ligand was no longer bonded to the reacting atom). That form was passed over, so the state may be metastable.", "With 3 Cl and 1 PMe₃, 1 Cl lies under the surface, and no way there was calculated. So that state's energy isn't that of binding on top.", "With 3 Cl and 1 PMe₃, 2 of the surface's own O have changed site. That state's energy includes this, on which the methods can differ much.", "In the search for the surface with 3 Cl and 2 PMe₃ on its Y atom and 3 H on its O atoms, the learned potential met a form 1.24 eV below its own lowest, in which a ligand was no longer bonded to the reacting atom, and which DFT didn't calculate. That form was passed over, so the state may be metastable.", "With 3 Cl and 2 PMe₃, 1 Cl lies under the surface, and no way there was calculated. So that state's energy isn't that of binding on top.", "With 3 Cl and 2 PMe₃, 2 of the surface's own O have changed site. That state's energy includes this, on which the methods can differ much."], "states": {"about": "All of these are r²SCAN+rVV10's, unless a key names another method. An atom's number is its place in the cell, and a bonded neighbour is any atom within about 1.3 times the sum of the covalent radii. A slab's gap and edges are those of the whole thin slab at its k-points, surface states and underside included, so they aren't the material's own. Where a molecule has no bound empty level, its LUMO is a state of its box. The dipole is the whole cell's, and is positive where its positive end is on top. Numbers differ from state to state. Positions are those of the reacting atom, its ligands and their bonded neighbours, or of the atoms around a vacancy, with the vacuum along +z.", "each": [{"state": "the starting surface", "formula": "Y₄₈O₇₂", "bonded_neighbours_Å": {"Y106": "O115 2.18, O80 2.20, O111 2.24, O109 2.24, O88 2.40"}, "bonds_that_tie_it_to_the_surface_Å": {"Y106": [2.18, 2.2, 2.24, 2.24, 2.4]}, "bader_charges_e": {"Y106": 2.19}, "gap_eV": {"r²SCAN+rVV10": 3.51, "HSE06-D3(BJ)": 4.38}, "band_edges_from_the_vacuum_eV": {"r²SCAN+rVV10": {"highest_filled": -5.7, "lowest_empty": -2.19}, "HSE06-D3(BJ)": {"highest_filled": -6.37, "lowest_empty": -1.99}}, "dipole_e_Å": 0.0}, {"state": "the surface with 3 Cl and 1 PMe₃ on its Y atom and 3 H on its O atoms", "formula": "Y₄₈PC₃H₁₂O₇₂Cl₃", "other_starts_relaxed_by_dft_lie_higher_by_eV": [0.0], "bonded_neighbours_Å": {"Y106": "O115 2.15, O111 2.20, O88 2.29, Cl138 2.72, Cl122 2.94, Cl137 2.96, P123 3.00", "H121": "O109 0.96", "H136": "O119 0.96", "H139": "O80 0.96"}, "bonds_that_tie_it_to_the_surface_Å": {"Y106": [2.15, 2.2, 2.29]}, "ligands'_bonds_to_metal_atoms_Å": ["Cl: Cl122–Y101 2.95, Cl122–Y104 2.81, Cl122–Y106 2.94", "PMe₃: P123–Y106 3.00", "Cl: Cl137–Y99 2.88, Cl137–Y103 2.93, Cl137–Y106 2.96", "Cl: Cl138–Y53 2.74, Cl138–Y60 2.74, Cl138–Y68 3.11, Cl138–Y106 2.72"], "rise_from_its_starting_place_Å": 0.83, "bader_charges_e": {"Y106": 2.16, "Cl122": -0.81, "P123": 1.61, "Cl137": -0.81, "Cl138": -0.81, "sum over the ligands": -2.39}, "gap_eV": {"r²SCAN+rVV10": 3.57, "HSE06-D3(BJ)": 4.42}, "dipole_e_Å": 0.25}, {"state": "the surface with 3 Cl and 2 PMe₃ on its Y atom and 3 H on its O atoms", "formula": "Y₄₈P₂C₆H₂₁O₇₂Cl₃", "other_starts_relaxed_by_dft_lie_higher_by_eV": [0.0, 1.98, 2.07, 2.15], "bonded_neighbours_Å": {"Y106": "O115 2.17, O111 2.22, O88 2.42, Cl124 2.81, Cl123 2.87, Cl122 2.95, P140 3.08, P127 3.24", "H121": "O109 0.96", "H125": "O80 0.96", "H126": "O119 0.96"}, "bonds_that_tie_it_to_the_surface_Å": {"Y106": [2.17, 2.22, 2.42]}, "ligands'_bonds_to_metal_atoms_Å": ["Cl: Cl122–Y101 2.93, Cl122–Y104 2.81, Cl122–Y106 2.95", "Cl: Cl123–Y99 2.88, Cl123–Y103 3.01, Cl123–Y106 2.87", "Cl: Cl124–Y53 2.76, Cl124–Y60 2.76, Cl124–Y68 3.09, Cl124–Y106 2.81", "PMe₃: P127–Y106 3.24", "PMe₃: P140–Y106 3.08"], "rise_from_its_starting_place_Å": 0.99, "bader_charges_e": {"Y106": 2.17, "Cl122": -0.81, "Cl123": -0.81, "Cl124": -0.81, "P127": 1.61, "P140": 1.61, "sum over the ligands": -2.4}, "gap_eV": {"r²SCAN+rVV10": 3.36, "HSE06-D3(BJ)": 4.05}, "band_edges_from_the_vacuum_eV": {"r²SCAN+rVV10": {"highest_filled": -5.04, "lowest_empty": -1.68}, "HSE06-D3(BJ)": {"highest_filled": -5.57, "lowest_empty": -1.52}}, "dipole_e_Å": 0.45}, {"state": "PMe₃", "formula": "PC₃H₉", "bader_charges_e": {"P1": 1.6}}, {"state": "the surface without its Y atom and with 3 H in its place", "formula": "Y₄₇H₃O₇₂", "other_starts_relaxed_by_dft_lie_higher_by_eV": [0.07, 0.17], "bonded_neighbours_Å": {"H120": "O108 0.97", "H121": "O110 0.96", "H122": "O114 0.96", "O80": "Y60 2.18, Y53 2.19, Y68 2.25", "O108": "H120 0.97, Y106 2.28, Y99 2.29", "O88": "Y99 2.20, Y68 2.22, Y103 2.22", "O114": "H122 0.96, Y103 2.25, Y98 2.29", "O110": "H121 0.96, Y104 2.28, Y101 2.30"}, "gap_eV": {"r²SCAN+rVV10": 3.47, "HSE06-D3(BJ)": 4.33}, "dipole_e_Å": 0.17}, {"state": "YCl₃(PMe₃)₂", "formula": "YP₂C₆H₁₈Cl₃", "bonded_neighbours_Å": {"Y1": "Cl2 2.49, Cl3 2.51, Cl4 2.51, P5 2.91, P18 2.91"}, "bader_charges_e": {"Y1": 2.07, "Cl2": -0.76, "Cl3": -0.76, "Cl4": -0.76, "P5": 1.62, "P18": 1.61}, "homo_lumo_gap_eV": {"r²SCAN+rVV10": 4.79, "HSE06-D3(BJ)": 5.6}}, {"state": "HCl", "formula": "HCl", "bonded_neighbours_Å": {"H1": "Cl2 1.28"}, "bader_charges_e": {"H1": 0.29, "Cl2": -0.29}}, {"state": "H₂O", "formula": "H₂O", "bonded_neighbours_Å": {"H1": "O2 0.96"}, "bader_charges_e": {"H1": 0.57, "O2": -1.14}}]}, "run_times": ["r²SCAN+rVV10 relaxation in our DFT code, with the learned potential PET-MAD choosing the steps, 16 runs (120 to 152 atoms): 65 to 846 s each on 16 vCPUs (AMD EPYC, Intel Xeon).", "r²SCAN+rVV10 single point in our DFT code, with a search for lower electronic states, 16 runs (120 to 152 atoms): 119 to 451 s each on 16 vCPUs (AMD EPYC, AMD EPYC 9755, Intel Xeon, Intel Xeon 6975P-C).", "search for low forms with the learned potential PET-MAD and D3(BJ), 24 runs (122 to 152 atoms): 953 to 5,849 s each on 16 vCPUs (AMD EPYC, Intel Xeon).", "search for low forms with the learned potential PET-MAD and D3(BJ) (120 atoms): 2,345 s on 32 vCPUs (AMD EPYC).", "rev-vdW-DF2 single point in our DFT code, with a search for lower electronic states, 5 runs (120 to 152 atoms): 70 to 262 s each on 16 vCPUs (AMD EPYC, AMD EPYC 9755, Intel Xeon).", "RPBE single point in our DFT code, with a search for lower electronic states, 5 runs (120 to 152 atoms): 60 to 143 s each on 16 vCPUs (AMD EPYC, AMD EPYC 9755, Intel Xeon).", "HSE06-D3(BJ) single point in our DFT code, with a search for lower electronic states, 3 runs (120 to 122 atoms): 18 to 21 s each on one H200.", "ωB97M-V single point in our DFT code, with a search for lower electronic states, 2 runs (120 to 122 atoms): 44 to 51 s each on one H200.", "HSE06-D3(BJ) single point in our DFT code, with a search for lower electronic states, 2 runs (139 to 152 atoms): 24 to 25 s each on one H100.", "ωB97M-V single point in our DFT code, with a search for lower electronic states, 3 runs (122 to 152 atoms): 59 to 79 s each on one H100.", "search for a molecule's low forms with the learned potential OrbMol-v2, 4 runs (2 to 30 atoms): 8 to 121 s each on 8 vCPUs (AMD EPYC).", "r²SCAN+rVV10 relaxation of a molecule in our DFT code, with the learned potential OrbMol-v2 choosing the steps, 4 runs (2 to 30 atoms): 13 to 72 s each on 16 vCPUs (AMD EPYC).", "r²SCAN+rVV10 single point of a molecule in our DFT code, with a search for lower electronic states, 3 runs (2 to 13 atoms): 32 to 38 s each on 8 vCPUs (AMD EPYC).", "rev-vdW-DF2 single point of a molecule in our DFT code, with a search for lower electronic states, 3 runs (2 to 13 atoms): 18 to 22 s each on 8 vCPUs (AMD EPYC).", "RPBE single point of a molecule in our DFT code, with a search for lower electronic states, 3 runs (2 to 13 atoms): 9 to 13 s each on 8 vCPUs (AMD EPYC).", "HSE06-D3(BJ) single point of a molecule in our DFT code, with a search for lower electronic states, 3 runs (2 to 13 atoms): 17 to 32 s each on 8 vCPUs (AMD EPYC).", "ωB97M-V single point of a molecule in our DFT code, with a search for lower electronic states, 3 runs (2 to 13 atoms): 60 to 83 s each on 8 vCPUs (AMD EPYC).", "r²SCAN+rVV10 single point of a molecule in our DFT code, with a search for lower electronic states (30 atoms): 180 s on 16 vCPUs (Intel Xeon).", "rev-vdW-DF2 single point of a molecule in our DFT code, with a search for lower electronic states (30 atoms): 51 s on 16 vCPUs (AMD EPYC).", "RPBE single point of a molecule in our DFT code, with a search for lower electronic states (30 atoms): 66 s on 16 vCPUs (Intel Xeon).", "HSE06-D3(BJ) single point of a molecule in our DFT code, with a search for lower electronic states (30 atoms): 874 s on 16 vCPUs (Intel Xeon).", "ωB97M-V single point of a molecule in our DFT code, with a search for lower electronic states (30 atoms): 934 s on 16 vCPUs (Intel Xeon).", "r²SCAN+rVV10 single point of the bulk crystal in our DFT code, with a search for lower electronic states (40 atoms): 28 s on 16 vCPUs (AMD EPYC).", "rev-vdW-DF2 single point of the bulk crystal in our DFT code, with a search for lower electronic states (40 atoms): 12 s on 16 vCPUs (AMD EPYC).", "RPBE single point of the bulk crystal in our DFT code, with a search for lower electronic states (40 atoms): 16 s on 16 vCPUs (AMD EPYC).", "HSE06-D3(BJ) single point of the bulk crystal in our DFT code, with a search for lower electronic states (40 atoms): 26 s on one H200.", "ωB97M-V single point of the bulk crystal in our DFT code, with a search for lower electronic states (40 atoms): 66 s on one H200."]}